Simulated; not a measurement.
{"reaction": "[Sr(H₃SiO₄)(H₂O)₆]⁺ ⇌ [Sr(H₃SiO₄)(OH)(H₂O)₅] + H⁺", "what": "Loss of a proton from Sr(II) with 1 × silicate, at a net charge of +1", "ligand": {"name": "silicate", "as_a_neutral_molecule": "H₄SiO₄", "SMILES_without_its_movable_protons,_and_with_its_donors_numbered": "[O-:1][Si]([O-:2])([O-:3])[O-:4]"}, "about": "An equilibrium in water at 25 °C and infinite dilution, of the sort that decides what wet etches, cleans and polishes dissolve and keep in solution. A complex here has one central atom, and is given in its lowest form found, with whatever number of bound waters that has. Ions and ligands are crossed to fill series, so many of these species would really precipitate, polymerise or react further, or form too slowly to be seen, and none of that is considered.", "series": ["Loss of a proton from M(II) with 1 × silicate, at a net charge of +1", "Loss of a proton from Sr(II) with 1 × L, at a net charge of +1", "Loss of a proton from Sr(II) with n × silicate, at a net charge of +2 − n", "Loss of a proton from Sr(II) with 1 × silicate, at a net charge of q"], "method": {"solvent": "There are two models of the water, both inside a continuum. The fuller one gives each solute 12 explicit outer waters, beyond any that are bound to its centre. The other has no outer waters. The continuum has no hydrogen bonds, and hydrates small or highly charged ions too weakly, so without outer waters a reaction that neutralises charge is often too favourable by many powers of ten.", "structures": "The learned potential OrbMol-v2, with a cheap continuum and corrections from DFT, searched the number of bound waters, the donors, the protons' places, the shape and the conformation. The lowest forms were then relaxed in B3LYP-D4 by PySCF, in C-PCM water with SMD's radii, with def2-SVP on H to F, def2-TZVP on heavier atoms (less the main groups' f functions), and diffuse functions on N, chalcogens and halogens. They were ranked by their free energy in ωB97M-V, the main method, less 8 kJ/mol for each bound water, which is our estimate of its gain from outer waters. The lowest was given outer waters, as were any close second and any likely form with one or two more bound waters, which may last only among outer ones. The lowest of those was then taken, by that method and the potential's vibrations, or by DFT's own where those were in doubt. It's used in every method. The model with no outer waters uses the form from which that cluster was begun, which needn't be its own lowest. Except under its clusters, a species is described below as it is with no outer waters.", "outer_waters": "The learned potential searched about 250 arrangements of the outer waters on that form, and B3LYP-D4 relaxed the whole of the likeliest cluster in which the solute keeps its protons and ligands. Its vibrations are from one-sided differences of DFT's forces, less the potential's estimate of their anharmonic error. A solute X has the chemical potential of X(H₂O)₁₂, less that of (H₂O)₁₂ at a twelfth of the liquid's concentration. One minimum so stands for the liquid's many arrangements. Bound waters may come off as it relaxes, which leaves more than 12 outer ones, and those further ones are subtracted at water's own chemical potential. The solute's conformation isn't searched again among the waters, so it may keep an inner hydrogen bond that they would really open. A free ligand, or an ion with only water's ligands, usually has the mean of two or three independent searches. Any CCSD(T) value with outer waters is ωB97M-V's, plus what CCSD(T) changes in the reaction without them, in which each proton is for this counted as H₃O⁺ less H₂O. There is none if a species has another form among the waters.", "free_energies": "All methods share the terms for nuclear motion: a rigid rotor with B3LYP-D4's unscaled harmonic vibrations, from differences of its forces, with Grimme's free-rotor entropy for modes under about 100 cm⁻¹. Small imaginary wavenumbers, which waters' nearly free turns often give, count as real. The terms include the spin's multiplicity and the symmetry number, which for a complex and its clusters is that of its donors on the nearest ideal polyhedron, halved if it's chiral and its ligand isn't. A linear complex has the whole molecule's, if that is larger. Other forms, conformers and orbital degeneracy aren't counted. Solutes are at 1 mol/L, and water is the pure liquid.", "energies": "Final energies are single points by PySCF, in the def2-TZVPD basis with density fitting, in SMD's continuum of water at 25 °C, with SMD18's radii for Br and I and at least 2 Å for each metal. Elements past Kr have def2's scalar-relativistic core potentials, and there is no other relativity, no spin–orbit coupling and no counterpoise correction. The second continuum is C-PCM, with 1.2 times the van der Waals radii (1.32 Å for H, and at least 2.4 Å for metals) and no surface tensions. The values in a vacuum are on the same structures. There most ions with two or more negative charges don't bind their last electrons, which only the basis holds in.", "water": "With outer waters, a water molecule's chemical potential is the step from (H₂O)₁₂ to (H₂O)₁₃, by the means of about 16 searches of each. Without them, it's that of one molecule in the continuum, at 55.34 mol/L.", "protons": "With outer waters, the proton's chemical potential is calculated, as the step from (H₂O)₁₂ to H⁺(H₂O)₁₂. Without them it isn't calculated: its hydration free energy is −1112.5 kJ/mol, which Tissandier and colleagues derived from measurements (as given by Kelly, Cramer and Truhlar, J. Phys. Chem. B 111, 408).", "properties": "Charges, spins and Wiberg's bond orders are of ωB97M-V's orbitals in SMD, in intrinsic atomic orbitals that are built on the free atoms' Hartree–Fock orbitals. The frontier levels are that calculation's too, where the lowest empty one is often a diffuse state, and the dipole is about the centre of mass.", "tests": "Of 464 species that were searched again with twice the starts, 13 came out over 14 kJ/mol lower with outer waters, which is 2.5 powers of ten in a constant, and 13 as much higher. The largest fall was 25 kJ/mol. Of 925 searches of outer waters on ions that had several, 1 ended over 25 kJ/mol above their middle one, or the lower of two. Such a stray is left out, but wouldn't be noticed in a complex with a ligand, which nearly always has only one. In 189 reactions with no outer waters, ωB97M-V/def2-QZVPPD was 2.9 kJ/mol from the main method on average (4.2% of their free energies' mean size). In 189 reactions with no outer waters, ωB97M-V by Psi4 was 0.9 kJ/mol from the main method on average (1.3% of their free energies' mean size).", "runs": "The runs below include those on rival forms, whose warnings needn't apply to the forms that are used."}, "results": [{"model": "with 12 outer waters", "equation": "[Sr(H₃SiO₄)(H₂O)₆]⁺ ⇌ [Sr(H₃SiO₄)(OH)(H₂O)₅] + H⁺", "known_error": "Against 183 pKa values of complexes and oxoacids that were measured, or follow from measured constants, ωB97M-V's values with 12 outer waters were 1.6 powers of ten off on average (26% of their mean size), with a mean error of −0.3. The other methods' average misses were: PBE0-D3(BJ) 2.2, r²SCAN-D4 2.6, CCSD(T) 2.1 (on 81). Between like-charged cases that differ only in the ion or the ligand, the 1548 changes were off by 55% of their measured mean size, and 90% of the 1221 of a power of ten or more had the right sign. Within one oxidation state, the 563 changes were off by 80% of their measured mean size, and 85% of the 362 of a power of ten or more had the right sign. The check of ωB97M-V, whose marks were 2 powers of ten, 50% and 85%, was missed. For the 50 with this case's charges, the mean error was −0.1, with a standard deviation of 2.5. For the 4 with this ion, the mean error was +0.3. For the 2 with this ligand, the mean error was +1.0.", "scatter": "Independent searches of one solute's outer waters scatter by about 6 kJ/mol, which here is a standard deviation of about 1.4 in the value.", "pKa": {"ωB97M-V": 12.6, "PBE0-D3(BJ)": 10.8, "r²SCAN-D4": 9.1}, "agreement": "The 3 methods agree in sign, and span 3.5, or 28% of ωB97M-V's value. They share the structures and the model of the water, whose errors aren't in that spread."}, {"model": "with no outer waters", "equation": "[Sr(H₃SiO₄)(H₂O)₆]⁺ + H₂O ⇌ [Sr(H₃SiO₄)(OH)(H₂O)₆] + H⁺", "known_error": "Against 184 pKa values of complexes and oxoacids that were measured, or follow from measured constants, ωB97M-V's values with no outer waters were 3.7 powers of ten off on average (61% of their mean size), with a mean error of −1.6. The other methods' average misses were: PBE0-D3(BJ) 3.7, r²SCAN-D4 3.6, LC-ωPBE-D3(BJ) 3.8, CCSD(T) 4.3 (on 98). Between like-charged cases that differ only in the ion or the ligand, the 1583 changes were off by 91% of their measured mean size, and 87% of the 1256 of a power of ten or more had the right sign. Within one oxidation state, the 564 changes were off by 118% of their measured mean size, and 85% of the 363 of a power of ten or more had the right sign. The check of ωB97M-V, whose marks were 2 powers of ten, 50% and 85%, was missed. For the 50 with this case's charges, the mean error was −2.6, with a standard deviation of 3.1. For the 4 with this ion, the mean error was −0.3. For the 2 with this ligand, the mean error was +2.7.", "pKa": {"ωB97M-V": 14.9, "PBE0-D3(BJ)": 16.3, "r²SCAN-D4": 14.4, "LC-ωPBE-D3(BJ)": 17.9}, "agreement": "The 4 methods agree in sign, and span 3.5, or 23% of ωB97M-V's value. They share the structures and the model of the water, whose errors aren't in that spread.", "in_another_continuum": {"ωB97M-V in C-PCM": 14.8}}], "free_energy's_parts_kJ_per_mol": {"ωB97M-V energy in a vacuum": 1119.8, "ωB97M-V SMD solvation": 89.0, "the protons' cited hydration": -1112.5, "B3LYP-D4 nuclear motion, with spin and symmetry": -11.4, "total with no outer waters": 84.9, "ωB97M-V change to the model with outer waters": -13.0, "total with 12 outer waters": 71.9}, "species": [{"species": "[Sr(H₃SiO₄)(H₂O)₆]⁺", "spin": "singlet", "coordination_number": 8, "shape": "distorted dodecahedral", "bonds_to_the_centre": [{"donor": "O of H₃SiO₄", "B3LYP-D4_lengths_Å": [2.581], "ωB97M-V_bond_orders": [0.04]}, {"donor": "OH of H₃SiO₄", "B3LYP-D4_lengths_Å": [2.674], "ωB97M-V_bond_orders": [0.04]}, {"donor": "H₂O", "B3LYP-D4_lengths_Å": [2.599, 2.6, 2.604, 2.606, 2.607, 2.735], "ωB97M-V_bond_orders": [0.05, 0.05, 0.05, 0.05, 0.05, 0.04]}], "ωB97M-V_charges_e": {"Sr": 1.8, "H₃SiO₄": -0.87, "H₂O, on average": 0.01}, "the_ligands'_movable_protons_are_on": {"O": 2, "O, bound to the centre": 1}, "most_positive_proton": {"on": "O", "ωB97M-V_charge_e": 0.425, "B3LYP-D4_bond_length_Å": 0.97}, "ωB97M-V_levels_eV": {"highest filled": -10.392, "lowest empty": 0.285}, "ωB97M-V_dipole_D": 20.32, "ωB97M-V_SMD_solvation_energy_kJ_per_mol": -408.4, "B3LYP-D4_zero_point_energy_kJ_per_mol": 487.8, "symmetry_number": 1, "searched": {"relaxations by the learned potential": 660, "constitutions ranked by DFT": 66, "forms that DFT began to relax": 15}, "other_forms": [{"form": "[Sr(H₃SiO₄)(H₂O)₇]⁺", "spin": "singlet", "shape": "dodecahedral", "donors": {"O of H₃SiO₄": 1, "H₂O": 7}, "the_ligands'_movable_protons_are_on": {"O": 3}, "free_energy_above_it_with_no_outer_waters_kJ_per_mol": {"ωB97M-V": 4.6, "PBE0-D3(BJ)": 3.5, "r²SCAN-D4": 1.9, "LC-ωPBE-D3(BJ)": 8.8}}, {"form": "[Sr(H₃SiO₄)(H₂O)₆]⁺", "spin": "singlet", "shape": "pentagonal bipyramidal", "donors": {"O of H₃SiO₄": 1, "H₂O": 6}, "the_ligands'_movable_protons_are_on": {"O": 3}, "free_energy_above_it_with_no_outer_waters_kJ_per_mol": {"ωB97M-V": 9.2, "PBE0-D3(BJ)": 4.1, "r²SCAN-D4": 7.1, "LC-ωPBE-D3(BJ)": 9.1}}], "B3LYP-D4_harmonic_wavenumbers_cm⁻¹": "21i 13 26 31 51 55 66 69 73 77 83 88 94 95 102 111 112 121 122 133 141 149 156 171 174 194 202 206 215 222 227 232 235 287 290 312 316 327 339 348 362 369 373 393 429 450 752 776 815 834 850 852 907 1048 1572 1574 1577 1580 1582 1583 3230 3766 3767 3769 3769 3773 3817 3820 3823 3823 3845 3846 3847 3849 3855", "B3LYP-D4_atoms_Å": "Sr 0.000 0.000 0.000; O -4.195 0.627 1.871; Si -2.923 -0.359 1.496; O -2.647 -0.344 -0.156; O -3.568 -1.820 1.925; O -1.512 0.029 2.091; O 0.885 -0.973 2.398; O -0.440 -0.514 -2.516; O 2.349 -0.456 -1.016; O 1.488 1.873 1.038; O -0.908 2.305 -0.785; O -0.222 -2.594 0.049; H -4.050 1.580 1.782; H -3.326 -0.651 -0.773; H -3.003 -2.596 1.796; H 1.457 -0.432 2.961; H -0.045 -0.660 2.575; H 0.196 -0.970 -3.088; H -1.311 -0.821 -2.814; H 3.168 -0.241 -0.543; H 2.557 -1.250 -1.532; H 2.219 1.669 1.641; H 1.766 2.673 0.566; H -1.596 2.384 -1.463; H -0.394 3.125 -0.847; H -0.468 -3.165 -0.694; H 0.240 -3.171 0.676", "forms_compared_with_outer_waters": {"about": "Each is from its own search, and as DFT left it. Their free energies are by ωB97M-V and the learned potential's vibrations, and are unsure by about 10 kJ/mol. ", "forms": [{"form": "[Sr(H₃SiO₄)(H₂O)₆]⁺", "spin": "singlet", "shape": "dodecahedral", "donors": {"OH of H₃SiO₄": 1, "O of H₃SiO₄": 1, "H₂O": 6}, "the_ligands'_movable_protons_are_on": {"O": 2, "O, bound to the centre": 1}, "free_energy_kJ_per_mol": 0}, {"form": "[Sr(H₃SiO₄)(H₂O)₇]⁺", "spin": "singlet", "shape": "dodecahedral", "donors": {"O of H₃SiO₄": 1, "H₂O": 7}, "the_ligands'_movable_protons_are_on": {"O": 3}, "free_energy_kJ_per_mol": 10}]}, "its_clusters_with_outer_waters": [{"hydrogen_bonds_given_to_the_outer_waters": 12, "hydrogen_bonds_taken_from_them": 5, "ωB97M-V_charge_on_them_e": 0.43, "B3LYP-D4_bonds_to_the_centre_Å": {"OH of H₃SiO₄": [2.604], "O of H₃SiO₄": [2.653], "H₂O": [2.585, 2.631, 2.652, 2.658, 2.676, 2.747]}, "ωB97M-V_chemical_potential_less_that_with_no_outer_waters_kJ_per_mol": 7.6}], "the_first_cluster's_B3LYP-D4_atoms_Å": "Sr 0.000 0.000 0.000; O -3.201 1.036 2.908; Si -2.487 -0.242 2.145; O -2.557 0.036 0.491; O -3.477 -1.503 2.536; O -0.947 -0.475 2.432; O 1.591 -0.656 2.141; O -0.276 -1.148 -2.374; O 2.288 0.792 -1.028; O 0.473 2.379 1.130; O -0.703 1.814 -1.702; O -0.022 -2.641 0.302; H -2.849 1.907 2.615; H -3.162 0.758 0.183; H -3.203 -2.342 2.094; H 1.993 0.169 2.487; H 0.646 -0.670 2.476; H 0.112 -0.649 -3.109; H 0.111 -2.055 -2.434; H 3.088 0.781 -0.450; H 2.569 0.366 -1.869; H 1.214 2.296 1.770; H 0.834 2.944 0.409; H -1.563 1.953 -2.157; H -0.204 2.647 -1.747; H 0.307 -3.139 -0.485; H 0.546 -2.915 1.039; O -3.018 -0.899 -2.834; H -3.235 -1.366 -3.655; H -2.056 -1.061 -2.694; O 3.092 -0.518 -3.323; H 2.395 -0.664 -3.983; H 3.835 -0.138 -3.818; O 3.644 -1.942 0.965; H 4.067 -2.578 1.562; H 2.831 -1.627 1.436; O 4.417 0.674 0.718; H 5.326 0.860 0.439; H 4.357 -0.303 0.848; O 1.550 3.441 -1.198; H 2.246 4.107 -1.293; H 1.991 2.560 -1.261; O -2.490 -3.657 1.121; H -3.031 -3.812 0.332; H -1.631 -3.314 0.777; O 0.916 -3.576 -2.053; H 0.831 -4.445 -2.473; H 1.891 -3.386 -1.956; O 3.440 -2.784 -1.686; H 3.413 -1.973 -2.237; H 3.494 -2.471 -0.753; O -3.199 1.815 -2.825; H -3.210 0.829 -2.935; H -3.423 2.192 -3.689; O -3.968 2.245 -0.195; H -3.307 2.781 0.291; H -3.725 2.286 -1.145; O 2.774 1.828 2.596; H 3.195 2.172 3.398; H 3.503 1.552 1.992; O -2.081 3.260 1.662; H -1.133 3.011 1.525; H -2.067 4.146 2.054"}, {"species": "[Sr(H₃SiO₄)(OH)(H₂O)₆]", "spin": "singlet", "coordination_number": 8, "shape": "distorted dodecahedral", "bonds_to_the_centre": [{"donor": "OH of H₃SiO₄", "B3LYP-D4_lengths_Å": [2.707], "ωB97M-V_bond_orders": [0.04]}, {"donor": "OH", "B3LYP-D4_lengths_Å": [2.517], "ωB97M-V_bond_orders": [0.06]}, {"donor": "H₂O", "B3LYP-D4_lengths_Å": [2.583, 2.613, 2.62, 2.621, 2.636, 2.845], "ωB97M-V_bond_orders": [0.06, 0.05, 0.05, 0.05, 0.05, "under 0.03"]}], "ωB97M-V_charges_e": {"Sr": 1.79, "H₃SiO₄": -1.0, "H₂O, on average": -0.02, "OH": -0.69}, "the_ligands'_movable_protons_are_on": {"O": 2, "O, bound to the centre": 1}, "most_positive_proton": {"on": "O", "ωB97M-V_charge_e": 0.423, "B3LYP-D4_bond_length_Å": 0.97}, "ωB97M-V_levels_eV": {"highest filled": -9.854, "lowest empty": 0.36}, "ωB97M-V_dipole_D": 30.5, "ωB97M-V_SMD_solvation_energy_kJ_per_mol": -350.1, "B3LYP-D4_zero_point_energy_kJ_per_mol": 521.8, "symmetry_number": 0.5, "searched": {"relaxations by the learned potential": 220, "constitutions ranked by DFT": 25, "forms that DFT began to relax": 9}, "other_forms": [{"form": "[Sr(H₃SiO₄)(OH)(H₂O)₅]", "spin": "singlet", "shape": "pentagonal bipyramidal", "donors": {"O of H₃SiO₄": 1, "OH": 1, "H₂O": 5}, "the_ligands'_movable_protons_are_on": {"O": 3}, "free_energy_above_it_with_no_outer_waters_kJ_per_mol": {"ωB97M-V": -5.4, "PBE0-D3(BJ)": -4.8, "r²SCAN-D4": 0.7, "LC-ωPBE-D3(BJ)": -7.7}}, {"form": "[Sr(H₂SiO₄)(H₂O)₆]", "spin": "singlet", "shape": "dodecahedral", "donors": {"O of H₂SiO₄": 2, "H₂O": 6}, "the_ligands'_movable_protons_are_on": {"O": 2}, "free_energy_above_it_with_no_outer_waters_kJ_per_mol": {"ωB97M-V": -1.0, "PBE0-D3(BJ)": 6.2, "r²SCAN-D4": 8.0, "LC-ωPBE-D3(BJ)": -1.1}}], "B3LYP-D4_harmonic_wavenumbers_cm⁻¹": "11 33 35 51 59 63 70 74 75 78 81 90 96 105 107 110 113 119 124 140 158 168 176 188 193 200 210 216 223 230 252 262 266 277 283 292 308 334 335 346 348 354 377 389 404 442 459 566 603 731 798 826 899 936 937 953 990 1034 1294 1573 1574 1578 1579 1602 1611 2641 2679 2970 3769 3769 3770 3771 3771 3819 3824 3825 3834 3847 3847 3850 3850", "B3LYP-D4_atoms_Å": "Sr 0.000 0.000 0.000; O 2.074 -3.380 3.513; Si 2.064 -2.078 2.476; O 0.473 -1.802 1.964; O 2.859 -2.661 1.161; O 2.575 -0.723 3.110; O -2.357 -0.551 0.984; O -1.456 0.165 -2.172; O 1.302 1.713 -1.496; O -1.226 2.306 0.354; O 1.842 -1.468 -0.889; O 1.353 1.174 1.862; O -0.425 -2.707 -0.764; H 1.854 -3.186 4.435; H 0.019 -2.578 1.599; H -2.724 -1.449 0.973; H -3.118 0.034 0.852; H -1.062 0.424 -3.019; H -2.120 -0.505 -2.399; H 1.919 1.435 -2.189; H 0.902 2.532 -1.827; H -1.775 2.711 -0.335; H -0.774 3.050 0.782; H 2.387 -1.345 -1.677; H 2.545 -2.214 0.294; H 1.971 1.886 1.646; H 1.888 0.482 2.394; H -0.866 -2.859 -1.612; H 0.515 -2.420 -0.989", "forms_compared_with_outer_waters": {"about": "Each is from its own search, and as DFT left it. Their free energies are by ωB97M-V and the learned potential's vibrations, and are unsure by about 10 kJ/mol. ", "forms": [{"form": "[Sr(H₃SiO₄)(OH)(H₂O)₅]", "spin": "singlet", "shape": "square antiprismatic", "donors": {"OH of H₃SiO₄": 1, "O of H₃SiO₄": 1, "H₂O": 5, "OH": 1}, "the_ligands'_movable_protons_are_on": {"O": 2, "O, bound to the centre": 1}, "free_energy_kJ_per_mol": 0}, {"form": "[Sr(H₃SiO₄)(OH)(H₂O)₅]", "spin": "singlet", "shape": "capped trigonal prismatic", "donors": {"O of H₃SiO₄": 1, "OH": 1, "H₂O": 5}, "the_ligands'_movable_protons_are_on": {"O": 3}, "free_energy_kJ_per_mol": 30}]}, "its_clusters_with_outer_waters": [{"its_form_in_this_cluster": {"form": "[Sr(H₃SiO₄)(OH)(H₂O)₅]", "spin": "singlet", "shape": "square antiprismatic", "donors": {"OH of H₃SiO₄": 1, "O of H₃SiO₄": 1, "H₂O": 5, "OH": 1}, "the_ligands'_movable_protons_are_on": {"O": 2, "O, bound to the centre": 1}}, "hydrogen_bonds_given_to_the_outer_waters": 9, "hydrogen_bonds_taken_from_them": 8, "ωB97M-V_charge_on_them_e": -0.06, "B3LYP-D4_bonds_to_the_centre_Å": {"O of H₃SiO₄": [2.554], "OH of H₃SiO₄": [2.811], "OH": [2.619], "H₂O": [2.627, 2.66, 2.66, 2.67, 2.698]}, "ωB97M-V_chemical_potential_less_that_with_no_outer_waters_kJ_per_mol": -3.4}], "the_first_cluster's_B3LYP-D4_atoms_Å": "Sr 0.000 0.000 0.000; O 1.755 -1.199 4.282; Si 1.527 -0.996 2.670; O 0.213 -1.853 2.103; O 2.869 -1.633 1.954; O 1.188 0.497 2.206; O -2.538 -0.578 0.357; O -1.023 0.785 -2.338; O 1.772 1.611 -1.159; O -1.059 2.386 0.514; O 2.010 -1.584 -0.556; O -0.231 2.063 3.773; O -0.418 -2.417 -1.124; H 1.451 -0.474 4.885; H 0.315 -2.824 1.939; H -2.666 -1.517 0.628; H -2.978 0.013 1.012; H -1.152 1.741 -2.438; H -1.913 0.381 -2.461; H 2.272 1.112 -1.855; H 1.422 2.395 -1.608; H -1.392 2.840 -0.275; H -0.476 3.048 0.970; H 2.546 -1.200 -1.267; H 2.714 -1.634 0.959; H -0.037 2.946 3.414; H 0.266 1.448 3.151; H -0.709 -2.461 -2.062; H 0.574 -2.323 -1.105; O -3.268 1.501 1.973; H -2.517 1.950 1.518; H -4.058 1.993 1.704; O 2.498 -4.154 -0.302; H 2.352 -3.164 -0.464; H 2.316 -4.584 -1.150; O 0.529 -4.500 1.548; H -0.283 -4.760 1.087; H 1.223 -4.449 0.839; O 2.759 2.422 1.370; H 2.649 2.256 0.411; H 2.240 1.657 1.767; O -3.382 -0.681 -2.215; H -4.177 -0.157 -2.395; H -3.204 -0.590 -1.241; O 0.511 -0.401 -4.263; H -0.020 0.141 -3.627; H 0.427 0.049 -5.118; O -2.485 -3.335 0.463; H -3.151 -3.462 -0.249; H -1.656 -3.145 -0.033; O -1.482 -2.342 -3.690; H -2.198 -1.767 -3.360; H -0.812 -1.724 -4.050; O -4.208 -3.379 -1.765; H -5.157 -3.391 -1.568; H -4.012 -2.449 -2.011; O 0.641 4.041 1.843; H 0.770 4.954 1.545; H 1.497 3.565 1.660; O 2.943 0.007 -3.019; H 3.602 0.379 -3.624; H 2.143 -0.171 -3.571; O 0.919 0.847 5.895; H 0.512 1.430 5.202; H 1.683 1.343 6.226"}], "run_times": ["a search by a learned potential (OrbMol-v2, with a cheap continuum), with single points by B3LYP-D4 in C-PCM water in PySCF (33 atoms): 461 s on 16 vCPUs (Intel Xeon).", "relaxation of the likeliest forms by B3LYP-D4 in C-PCM water, in PySCF, 4 runs (30 to 33 atoms): 384 to 1,944 s each on 16 vCPUs (AMD EPYC).", "a search by a learned potential (OrbMol-v2, with a cheap continuum), with single points and forces by B3LYP-D4 in C-PCM water in PySCF, 3 runs (32 to 33 atoms): 634 to 767 s each on 16 vCPUs (AMD EPYC, Intel Xeon).", "a search by a learned potential (OrbMol-v2, with a cheap continuum), with single points by B3LYP-D4 in C-PCM water in PySCF (3 atoms): 18 s on 8 vCPUs (AMD EPYC).", "relaxation of the likeliest forms by B3LYP-D4 in C-PCM water, in PySCF (3 atoms): 17 s on 4 vCPUs (AMD EPYC).", "vibrations by B3LYP-D4 in C-PCM water, in PySCF (3 atoms): 5 s on 4 vCPUs (AMD EPYC).", "def2-TZVPD single points in PySCF, in four functionals in SMD water, and in ωB97M-V also in C-PCM and a vacuum, 9 runs (3 to 27 atoms): 11 to 1,404 s each on 4 vCPUs (AMD EPYC, Intel Xeon).", "def2-TZVPD single points in PySCF, in four functionals in SMD water, and in ωB97M-V also in C-PCM and a vacuum, 4 runs (29 to 33 atoms): 713 to 1,231 s each on 8 vCPUs (AMD EPYC, Intel Xeon).", "vibrations by B3LYP-D4 in C-PCM water, in PySCF, 6 runs (26 to 30 atoms): 757 to 1,468 s each on 16 vCPUs (AMD EPYC, Intel Xeon).", "relaxation of the likeliest forms by B3LYP-D4 in C-PCM water, in PySCF (27 atoms): 227 s on 8 vCPUs (AMD EPYC).", "a search of outer waters by a learned potential (OrbMol-v2, with a cheap continuum), 4 runs (62 to 66 atoms): 1,096 to 1,803 s each on 32 vCPUs (AMD EPYC).", "relaxation with outer waters by B3LYP-D4 in C-PCM water, in PySCF, 4 runs (62 to 66 atoms): 779 to 1,672 s each on 32 vCPUs (AMD EPYC, Intel Xeon).", "def2-TZVPD single points in PySCF, in three functionals in SMD water, 4 runs (62 to 66 atoms): 1,032 to 1,314 s each on 32 vCPUs (AMD EPYC, Intel Xeon).", "vibrations with outer waters by B3LYP-D4 in C-PCM water, in PySCF, 8 runs (63 to 65 atoms): 2,349 to 3,873 s each on 32 vCPUs (AMD EPYC, Intel Xeon)."]}